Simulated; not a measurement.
{"formula": "VP3O9", "space_group": "P2_12_12_1", "property": "band gap", "method": {"name": "HSE06, without phonons or spin–orbit coupling", "program": "dft", "known_error": "In our tests on seven magnetic oxides of Ti or V, HSE06's gap was 0.9 to 2.2 eV wider than the measured one."}, "notes": ["HSE06's band edges were sought on its k-mesh, at points where the ground state's bands lie at or near their edges, and where its own levels pointed to a narrower gap. So a place that symmetry doesn't fix is usually taken from those bands, and is only rough.", "Excitations within a partly filled d shell can absorb light far below this gap.", "Coordinates of k are in the reciprocal axes of the conventional cell.", "The remaining notes are on the crystal's structure and ground state.", "r²SCAN+U can choose the wrong magnetic order, or give one to a crystal that really has none."], "caution": "The crystal's structure or ground state is in some doubt; see the notes after the results.", "structure": {"cell": {"a": 8.414, "b": 8.397, "c": 9.086}, "sites": [["V", "4a", 0.154, 0.125, 0.1106], ["P", "4a", 0.0226, 0.3178, 0.8285], ["P", "4a", 0.1891, 0.468, 0.301], ["P", "4a", 0.1984, 0.8166, 0.9173], ["O", "4a", 0.0398, 0.7647, 0.8295], ["O", "4a", 0.0752, 0.5953, 0.3433], ["O", "4a", 0.1077, 0.1826, 0.9003], ["O", "4a", 0.1124, 0.8878, 0.586], ["O", "4a", 0.1416, 0.4522, 0.7778], ["O", "4a", 0.1538, 0.8841, 0.0623], ["O", "4a", 0.159, 0.366, 0.1693], ["O", "4a", 0.1973, 0.0841, 0.3208], ["O", "4a", 0.2228, 0.3551, 0.4413]], "relaxed_in": "r²SCAN+U (U = 1 eV on V)", "starting_structure": "a calculated one from the Alexandria database"}, "values": {"band_gap_eV": 3.48, "gap_type": "direct", "valence_top_at": "near k = (0.17, 0, 0)", "conduction_bottom_at": "near k = (0.17, 0, 0)", "least_direct_gap_eV": 3.48, "sizes_of_the_largest_moments_within_atomic_spheres_μB": {"V": 1.56}}, "ground_state": {"method": "r²SCAN+U", "program": "dft", "energy_above_hull_meV_per_atom": 22, "band_gap_eV": 1.79, "magnetic_order": "ferromagnetic", "kind_of_order_is_decided_in_this_method": false}, "notes_on_the_results": {"notes": ["Both edges belong to the majority spin.", "The conduction bands are as low at Γ, to within 0.01 eV.", "The remaining notes are on the crystal's structure and ground state.", "The crystal lies 22 meV per atom above another structure of this formula, a measured one (COD 1530419) in space group Cc.", "The magnetic order is undecided, since the lowest states are too close to rank with confidence.", "The gap depends on the order: in r²SCAN+U and on the same k-points, another state, with opposed spins and no net moment, has a gap that is 0.06 eV wider."]}, "run_times": {"this_property": ["HSE06 single point with band energies (52 atoms, 3×3×3 k-mesh, bands at 10 k-points, spin-polarised): 4.6 min on 32 vCPUs (Intel Xeon)."]}}